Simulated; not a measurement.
{"film": "amorphous Ga–Zn oxide (Ga:Zn = 2:1)", "defect": "an oxygen vacancy", "method": "Plane-wave PAW DFT in VASP 6.6.1, with the potentials In_d, Ga_d_GW, Zn, O and H, at 450 eV, in a periodic amorphous cell of about 72 metal atoms, made self-consistent at the one k-point (¼, ¼, ¼). Each run begins with a rough one in PBEsol, which in a charged cell gives a BRMIX warning, as it starts from neutral atoms. Every run is a single point at a structure that r²SCAN relaxed in our DFT code, in a cell that a learned potential had quenched. A defect's structure is a minimum from a search about one site. It needn't be the lowest there, nor its charge the stable one. The cell has one defect for about 100 O, and a uniform background cancels any charge. Its O are matched to the perfect film's by the least movement, which also names any vacant site, and a distance from the defect is from the nearest of that site and its H. r²SCAN and LAK are meta-GGAs, and HSE06 is a screened hybrid. A hyperfine coupling, as ESR or ENDOR sees it, is between the cell's one unpaired electron and a nucleus, with the atoms at rest, scalar relativity and no spin–orbit coupling. It has an isotropic (Fermi contact) part and a dipolar one, and its principal values include both. The core's polarisation is included for O, and left out for the metals. The nuclear g-factors are 5.586 for ¹H, −0.758 for ¹⁷O, 1.231 for ¹¹⁵In, 1.344 for ⁶⁹Ga and 0.350 for ⁶⁷Zn, from PySCF's table. An atom's spin is that within its own sphere, so the atoms' spins add up to less than one, and H's small sphere holds only about 37% of a neutral H atom's. The spread is the share of the atoms over which the spin lies, by the participation ratio of their spins' sizes. The pattern's standard deviation is that in field of all the ESR lines together, resolved splittings included, from the couplings of all the cell's In, Ga and H, taken as those isotopes, over all directions, at a g of 2 and in a much greater field. It isn't one line's width, and where one nucleus gives most of it, ESR may see separate lines. In, Ga and Zn count as bonded to O within 2.65, 2.35 and 2.5 Å, and to H within 2.45, 2.2 and 2.25, and H to O within 1.3.", "film's_making": "The film is modelled by 8 cubic, periodic and stoichiometric cells of 168 atoms, with no surface and no hydrogen of their own. A learned potential cooled each from a melt, at 10 K/ps from 1,900 to 700 K, at no pressure. r²SCAN relaxed the cells to zero pressure, though a cube keeps a shear stress of about 1 GPa, and aged them: it put a vacancy (neutral, and +2) or a proton at each O, or a hydride beside each metal atom, relaxed, undid that and relaxed again, and kept any form that was over 0.04 eV lower with no O–O or metal–metal bond. A wider search can still find lower ones. A sputtered or ALD film isn't made so, and its structure may differ.", "known_errors": "Such a form is almost never the stable one, and many sites have none. Of about 2,100, 99% lay over the mean of the two neighbouring charges in HSE06, and a neutral H atom by 1.7 to 3.2 eV. In eight small radicals in r²SCAN, each element's largest principal values were on average within 3% of those of PySCF with all electrons. In another, whose spin lies in a p orbital of O, r²SCAN's isotropic part there was 50% too large, and HSE06's 4%. At a Zn with spin in its d shell, the core's term that is left out can exceed the isotropic coupling. In six defects' cells in r²SCAN, four k-points moved the largest isotropic coupling by at most 3%, though in three the gap closed, so a larger cell, which wasn't tried, might not hold the electron so. LAK's and HSE06's values are at r²SCAN's structure, and would differ at their own. No second code has repeated a film.", "lab_check": "Against the largest principal values at ten nuclei, of interstitial Zn in ZnSe, H in CaF₂, muonium in MgO and the radicals ZnH, GaO and InO, HSE06's median miss was 5%, with eight within 30%, which passes our bars of 15% and three quarters. r²SCAN's was 5%, and LAK's 6%. But the only Ga and In among them, in GaO and InO, were 46 and 68% too small in HSE06, 30 and 44% in r²SCAN, and 10 and 12% in LAK. We found no measured coupling of a vacancy, or in a film.", "series": "Hyperfine couplings: oxygen vacancies in amorphous Ga–Zn oxide (Ga:Zn = 2:1)", "cell": {"name": "cell 4, site 103", "atoms_with_no_defect": "Ga48 Zn24 O96", "side_Å": 12.8, "film's_density_g/cm³": 5.08}, "charge": "+1", "metals_about_the_vacant_site_in_the_perfect_film": "Ga3", "atoms_within_4_Å_of_the_defect_or_described_below,_by_their_numbers_in_this_cell,_xyz_in_Å": "the vacant site: 0.00 0.00 0.00; Ga 31: 1.44 -0.09 0.17; O 93: 0.24 0.22 1.58; O 120: 0.85 -0.35 -1.55; Ga 30: -0.96 -0.57 -1.88; O 86: -1.73 -1.69 -0.61; Ga 40: -1.29 1.11 2.01; O 78: -1.79 1.06 -1.82; O 118: 2.62 1.31 0.30; O 115: 2.35 -1.24 1.27; O 162: 0.75 2.57 -1.53; O 155: -2.61 -0.12 1.88; Zn 55: 1.64 1.18 -2.60; Ga 23: -0.76 -3.22 -0.05; Zn 49: 1.42 -0.67 2.94; Ga 24: -3.22 -1.06 0.40; O 92: -1.72 2.71 1.21; O 141: 1.10 -3.30 -0.29; Ga 28: 2.10 2.96 -0.36; Zn 67: -2.26 2.83 -0.73; O 112: -1.16 -3.06 1.73; O 160: -0.95 -1.49 -3.50; Ga 11: -0.40 2.16 4.40; Ga 35: 1.38 4.92 4.08; O 138: -1.54 -0.03 4.96", "electrons": "one more than O²⁻, OH⁻, H⁻ and H₂ need", "spin's_spread": {"r²SCAN": 0.047, "LAK": 0.047, "HSE06": 0.043}, "atom_with_the_most_spin_in_its_sphere": {"r²SCAN": "Ga 11", "LAK": "Ga 11", "HSE06": "Ga 11"}, "nuclei,_which_are_any_H_and_the_atoms_with_the_most_spin_or_contact_density": [{"nucleus": "⁶⁹Ga of atom 11", "neighbours": "O at 1.87, 1.87 and 1.87 Å; nearest metal Ga at 2.75 Å", "from_the_defect_Å": 4.92, "in_the_perfect_film": "O at 1.85, 1.86, 1.87 and 1.93 Å; nearest metal Ga at 3.12 Å", "moved_from_there_Å": 0.2, "spin_in_s,_p_and_d": {"r²SCAN": "0.081 0.095 0.011", "LAK": "0.081 0.095 0.011", "HSE06": "0.084 0.099 0.013"}, "isotropic_coupling_MHz": {"r²SCAN": 1545, "LAK": 1557, "HSE06": 1570}, "principal_values_MHz": {"r²SCAN": [1482, 1483, 1670], "LAK": [1490, 1490, 1690], "HSE06": [1505, 1505, 1700]}}, {"nucleus": "⁶⁹Ga of atom 40", "neighbours": "O at 1.81, 1.82 and 1.84 Å; nearest metal Ga at 2.75 Å", "from_the_defect_Å": 2.63, "in_the_perfect_film": "O at 1.83, 1.83, 1.84 and 1.88 Å; nearest metal Ga at 3.18 Å", "moved_from_there_Å": 0.82, "spin_in_s,_p_and_d": {"r²SCAN": "0.044 0.081 0.017", "LAK": "0.044 0.081 0.017", "HSE06": "0.047 0.086 0.018"}, "isotropic_coupling_MHz": {"r²SCAN": 824, "LAK": 822, "HSE06": 858}, "principal_values_MHz": {"r²SCAN": [765, 768, 939], "LAK": [759, 761, 944], "HSE06": [797, 800, 977]}}, {"nucleus": "¹⁷O of atom 138", "neighbours_(and_how_many_O_each_metal_has)": "Ga at 1.84 Å (4 O), Zn at 1.96 Å (4 O), Zn at 2.05 Å (4 O)", "from_the_defect_Å": 5.2, "in_the_perfect_film": "Ga at 1.83 Å (4 O), Zn at 1.96 Å (4 O), Zn at 2.00 Å (4 O)", "moved_from_there_Å": 0.04, "spin_in_s,_p_and_d": {"r²SCAN": "0.008 0.057 0.000", "LAK": "0.008 0.059 0.000", "HSE06": "0.008 0.052 0.000"}, "isotropic_coupling_MHz": {"r²SCAN": -67.9, "LAK": -70.8, "HSE06": -67.0}, "principal_values_MHz": {"r²SCAN": [-56.8, -56.9, -90.0], "LAK": [-59.8, -60.0, -92.5], "HSE06": [-56.5, -56.7, -87.9]}}, {"nucleus": "¹⁷O of atom 93", "neighbours_(and_how_many_O_each_metal_has)": "Ga at 1.82 Å (3 O), Ga at 1.88 Å (4 O), Zn at 2.01 Å (4 O)", "from_the_defect_Å": 1.62, "in_the_perfect_film": "Ga at 1.83 Å (4 O), Ga at 1.87 Å (4 O), Zn at 1.95 Å (4 O)", "moved_from_there_Å": 1.45, "spin_in_s,_p_and_d": {"r²SCAN": "0.006 0.050 0.000", "LAK": "0.006 0.052 0.000", "HSE06": "0.006 0.047 0.000"}, "isotropic_coupling_MHz": {"r²SCAN": -49.3, "LAK": -51.5, "HSE06": -48.6}, "principal_values_MHz": {"r²SCAN": [-39.0, -39.4, -69.4], "LAK": [-41.6, -42.1, -70.9], "HSE06": [-38.6, -39.0, -68.2]}}, {"nucleus": "⁶⁹Ga of atom 35", "neighbours": "O at 1.84, 1.88, 1.90 and 1.92 Å; nearest metal Ga at 3.02 Å", "from_the_defect_Å": 6.54, "in_the_perfect_film": "O at 1.83, 1.92, 1.95, 1.95 and 2.19 Å; nearest metal Ga at 2.86 Å", "moved_from_there_Å": 0.26, "spin_in_s,_p_and_d": {"r²SCAN": "0.008 0.007 0.001", "LAK": "0.008 0.007 0.001", "HSE06": "0.008 0.007 0.001"}, "isotropic_coupling_MHz": {"r²SCAN": 164, "LAK": 157, "HSE06": 147}, "principal_values_MHz": {"r²SCAN": [159, 159, 174], "LAK": [152, 152, 168], "HSE06": [142, 142, 157]}}, {"nucleus": "⁶⁹Ga of atom 31", "neighbours": "O at 1.83, 1.83, 1.84 and 1.88 Å; nearest metal Zn at 2.84 Å", "from_the_defect_Å": 1.45, "in_the_perfect_film": "O at 1.88, 1.89, 1.93, 1.99 and 2.21 Å; nearest metal Ga at 2.97 Å", "moved_from_there_Å": 0.76, "spin_in_s,_p_and_d": {"r²SCAN": "0.003 0.005 0.002", "LAK": "0.003 0.005 0.002", "HSE06": "0.002 0.005 0.002"}, "isotropic_coupling_MHz": {"r²SCAN": 49.3, "LAK": 45.3, "HSE06": 43.1}, "principal_values_MHz": {"r²SCAN": [44.9, 45.6, 57.4], "LAK": [40.8, 41.5, 53.8], "HSE06": [39.0, 39.5, 50.9]}}], "ESR_pattern's_standard_deviation_mT": {"whole": {"r²SCAN": 70.5, "LAK": 70.8, "HSE06": 71.9}, "without_the_nucleus_that_adds_most": {"r²SCAN": 33.8, "LAK": 33.7, "HSE06": 35.0}}, "run_times": ["r²SCAN single point with spin, and hyperfine couplings, in VASP (167 atoms): 1,795 s on 16 vCPUs (AMD EPYC).", "LAK single point with spin, and hyperfine couplings, in VASP (167 atoms): 2,390 s on 16 vCPUs (Intel Xeon).", "HSE06 single point with spin, and hyperfine couplings, in VASP (167 atoms): 3,411 s on 32 vCPUs (Intel Xeon)."]}